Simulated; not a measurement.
{"formula": "CaAgScS3", "space_group": "P2_1/m", "property": "point defect", "of": {"defect": "La on Ca's site"}, "method": {"name": "HSE06 supercell at one k-point, with the atoms held where r²SCAN left them after a search in PBEsol, and corrected for its size", "program": "VASP 6.6.1, with our DFT code for the band gap and the permittivities, and pydefect 0.10.1 for the correction"}, "notes": ["Charges from +1 to −1 were calculated, in a supercell of 48 atoms whose images lie 10.0 Å apart. There, at one mean-value k-point, away from Γ, VASP relaxed ten defect structures with PBEsol, and then, with r²SCAN, the best at each charge that the defect held. A relaxation stops, often at its first step in the second functional, once it is predicted to gain under 4 meV more in the first or 8 meV in the second, and that gain is counted. One that runs out of steps may have up to 50 meV left. The size correction (after Kumagai and Oba) uses a static permittivity of 16 to 30 by axis.", "Only the nearest neighbours are listed, so longer bonds may be left out.", "A shallow level's depth isn't the hybrid's own, since the model takes its mass and permittivity from the study in r²SCAN.", "The remaining notes are on the crystal's structure and ground state.", "r²SCAN puts Cu's and Ag's filled d levels too high, so such a compound's gap is typically 0.6 to 1.1 eV too narrow, and can close."], "caution": "Some of these results are doubtful; see the notes after them.", "structure": {"cell": {"a": 7.275, "b": 3.821, "c": 9.247, "beta": 106.5}, "sites": [["Ag", "2e", 0.112, 0.25, 0.0909], ["Ca", "2e", 0.26, 0.25, 0.7899], ["Sc", "2e", 0.6886, 0.25, 0.6536], ["S", "2e", 0.0659, 0.25, 0.3445], ["S", "2e", 0.567, 0.25, 0.3654], ["S", "2e", 0.6905, 0.25, 0.9583]], "relaxed_in": "r²SCAN", "starting_structure": "a calculated one from the Open Quantum Materials Database"}, "values": {"host_band_gap_eV": 1.56, "stable_charges": [1, 0], "transition_levels": [{"charges": "+1/0", "above_valence_band_eV": 1.54, "below_conduction_band_eV": 0.02, "kind": "shallow donor"}]}, "ground_state": {"method": "r²SCAN", "program": "our DFT code", "energy_above_hull_meV_per_atom": 80, "magnetic_order": "none"}, "notes_on_the_results": {"notes": ["VASP then ran HSE06 on two of the defect's structures and on the perfect cell, with the atoms held. Those are the states that were stable in r²SCAN or might become so, with any other spin that lay lowest in PBEsol but that neither of the two could hold, and the hybrid hasn't tested any other charge. The valence-band top is the perfect cell's highest level, moved by r²SCAN's step from its k-point to the true top, and the gap of 1.6 eV is HSE06's by our DFT code.", "As the Fermi level rises through the gap, the defect's charge goes from +1 to 0. (+1/0) is shallow: no deeper state of its electron was found, and a hydrogen-like model with a calculated band mass of 0.58 free-electron masses binds it by roughly 0.018 eV. No negative state was found to be stable in the gap.", "Counting from the valence-band top, the study from r²SCAN's energies, in the same gap, has (+1/0) shallow, about 0.018 eV from the conduction-band bottom by a hydrogen-like model.", "At a charge of +1, it has 7 S at 2.91 to 3.09 Å and 1 Ag at 3.30 Å, where Ca had 7 S at 2.89 to 3.08 Å and 1 Ag at 3.26 Å.", "In HSE06 some of the charge is in a band at a charge of 0, so that state is left out.", "Where La has a partly filled d or f shell, its levels are less sure, since its structures and spins come from semilocal functionals, and a hybrid too can misplace such a shell. At a charge of −1 the extra electrons spread widely from each of the search's usual starting structures that settled in PBEsol, whose conduction band lies too low. So four distorted starting structures were relaxed again at a k-point where that band lies 0.39 eV higher. None gave a settled structure with those electrons localised in the gap. A DX centre isn't ruled out.", "These further numbers aren't settled. A state at a charge of 0 isn't counted, since some of the charge is in a band. If it is counted, then by HSE06's own states, at +1 and 0, (+1/0) lies 0.10 eV inside the conduction band. The energy of so spread an electron depends on the cell. At its one k-point, the perfect crystal's lowest empty level lies 0.46 eV above the conduction-band bottom, and the electron gains up to 0.13 eV by exchange with itself."], "on_the_method": {"known_error": "Twenty donors' levels were 0.13 eV from measured ones on average, but the eight deeper than 0.1 eV were 0.3 off and the worst 1.2."}}, "run_times": {"this_property": ["Our DFT code, r²SCAN single point (12 atoms, 36 k-points): 8 s on 4 vCPUs (AMD EPYC).", "Our DFT code, HSE06 single point with band energies (12 atoms, 70 k-points, bands at 2 k-points): 2.1 min on 16 vCPUs (AMD EPYC).", "Our DFT code, r²SCAN single point with band energies (12 atoms, 80 k-points, bands at 4 k-points): 8 s on 4 vCPUs (AMD EPYC).", "Our DFT code, r²SCAN DFPT Γ-point phonons, permittivity and Born charges with their ground state (12 atoms, 96 k-points, further k-points of its own for the field's response): 1.7 min on 16 vCPUs (AMD EPYC).", "pydefect, finite-size charge corrections, 10 runs: 2 to 3 s each on 4 vCPUs (AMD EPYC), summing to 26 s.", "Its runs, timed or not, include those on the perfect crystal, and the semilocal search for the defect's structures."]}}